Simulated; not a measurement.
{"formula": "Sc6VBi2", "space_group": "P-62m", "property": "relaxed structure and formation energy", "method": {"name": "r²SCAN", "program": "our DFT code", "known_error": "On magnetic metals in our tests, it missed measured formation enthalpies by 0.08 eV per atom and volumes by 2% on average."}, "notes": ["A learned potential took the relaxation's first steps, and DFT finished it. No distortion of lower symmetry was looked for, except any that an order of spins or orbitals brings, so the crystal may be unstable against one.", "The values with spin–orbit coupling rest on a further run, with no atom moved and the spins started along c. All the others leave it out. In our tests on six compounds, our DFT code and VASP differed by 0.01 eV per atom on average in the coupling's effect on the formation energy.", "The hull is built from a list of measured and predicted phases of these elements, in the same method. Most of those were relaxed by a learned potential and then loosely by DFT, which in a few left the potential's cell as it was.", "In our tests the cohesive energies of 22 transition metals missed by 0.4 eV per atom on average, and a compound carries its elements' errors in proportion.", "Without spin–orbit coupling, which lowers free atoms of Tl, Pb, Bi and Po, the cohesive energy is too high.", "The states at the Fermi level are averaged over about 0.1 eV.", "A label such as Sc1 counts that element's sites, in the structure's order.", "Our list of phases has no other structure of this formula, so none was compared.", "r²SCAN can give a metal moments that are too large, or that the real one lacks, and can choose the wrong order."], "structure": {"cell": {"a": 7.791, "c": 4.088}, "sites": [["Sc", "3f", 0.3969, 0, 0], ["Sc", "3g", 0.7618, 0, 0.5], ["V", "1a", 0, 0, 0], ["Bi", "2d", "1/3", "2/3", 0.5]], "relaxed_in": "r²SCAN", "before_relaxation": {"source": "a calculated one from the Alexandria database", "space_group": "P-62m", "cell": {"a": 7.766, "c": 4.1}, "sites": [["Sc", "3f", 0.385, 0, 0], ["Sc", "3g", 0.7644, 0, 0.5], ["V", "1a", 0, 0, 0], ["Bi", "2d", "1/3", "2/3", 0.5]]}}, "values": {"formation_energy_eV_per_atom": -0.426, "energy_above_hull_meV_per_atom": 14, "cohesive_energy_eV_per_atom": 4.14, "band_gap_eV": 0.0, "states_at_fermi_level_per_eV_per_atom": 0.6, "unenhanced_sommerfeld_coefficient_mJ_per_K2_per_mol_of_atoms": 1.41, "density_g_per_cm3": 5.71, "volume_Å3_per_atom": 23.88, "magnetic_order": "ferrimagnetic", "kind_of_order_is_decided_in_this_method": true, "net_moment_μB_per_formula_unit": 0.04, "formation_energy_with_spin_orbit_eV_per_atom": -0.406, "band_gap_with_spin_orbit_eV": 0.0, "states_at_fermi_level_with_spin_orbit_per_eV_per_atom": 0.61, "dimensions_of_bonding": 3, "is_polar": false, "nearest_neighbours_Å": {"Sc–V": 2.76, "Sc–Bi": 3.04}, "neighbours": {"Sc1": "1 V at 3.09 Å, 4 Bi at 3.14 Å and 6 Sc (4 at 3.38 and 2 at 3.50 Å)", "Sc2": "2 V at 2.76 Å, 2 Bi at 3.04 Å and 8 Sc (2 at 3.21, 4 at 3.38 and 2 at 3.50 Å)", "V": "9 Sc (6 at 2.76 and 3 at 3.09 Å) [tricapped trigonal prism]", "Bi": "9 Sc (3 at 3.04 and 6 at 3.14 Å)"}, "lowest_mixture_of_other_formulas": [{"formula": "Sc2Bi", "space_group": "P4/nmm", "share_of_atoms": 0.667, "formation_energy_eV_per_atom": -0.66, "structure_is_by_analogy": true}, {"formula": "Sc", "share_of_atoms": 0.222}, {"formula": "V", "share_of_atoms": 0.111}], "energy_above_that_mixture_meV_per_atom": 14}, "notes_on_the_results": {"notes": ["The formation energy is relative to hcp Sc (ferromagnetic in r²SCAN, unlike the real metal; the moments lower it by about 40 meV per atom), bcc V and rhombohedral Bi."]}, "run_times": {"relaxation_and_ground_state": ["The learned potential PET-OMat, first guess at the structure, which DFT may not use (9 atoms): 9 s on 4 vCPUs (AMD EPYC).", "Our DFT code, r²SCAN single point, 7 runs (9 atoms): from 17 s (250 k-points, light settings) to 2.8 min (588 k-points, spin-polarised) on 4 vCPUs, summing to 9.3 min.", "Our DFT code, r²SCAN single point, 6 runs (spin-polarised): from 19 s (18 atoms, 5×5×5 k-mesh, light settings) to 4.2 min (36 atoms, 147 k-points) on 16 vCPUs, summing to 11 min.", "Our DFT code, r²SCAN relaxation, 3 runs (spin-polarised): from 1.8 min (18 atoms, 5×5×5 k-mesh, 5 steps) to 8.1 min (36 atoms, 75 k-points, 5 steps) on 16 vCPUs, summing to 12 min.", "Our DFT code, r²SCAN single point with band energies (9 atoms, 588 k-points, bands at 120 k-points, spin-polarised): 45 s on 16 vCPUs (AMD EPYC).", "Our DFT code, r²SCAN single point with density of states (9 atoms, 112 k-points, 896-point k-mesh for the density of states, spin-polarised): 32 s on 16 vCPUs (AMD EPYC).", "Our DFT code, r²SCAN+SOC single point with density of states (9 atoms, 112 k-points, 896-point k-mesh for the density of states): 2.7 min on 16 vCPUs (AMD EPYC).", "Together these used 7.9 vCPU-hours."]}}